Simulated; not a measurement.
{"series": "A radical breaks one of a surface atom's bonds (the etchant: F; the surface: Si(111), with one F on each top Si atom; the site: 1; the atom's end groups at first: F; the atom that the radical attacks: the reacting one; the kind of bond: one to the solid; the earlier steps' gas: F₂)", "what_changes": "the number of earlier steps on that atom", "about": "These values are gathered from the members' own records, and the series may have further members that aren't given here. A pair of members is compared in the methods that have both. The methods disagree on it if two put it in opposite orders, each by more than any stated margin, and it's otherwise too close to tell if one is within that margin. Signs are counted likewise. A percentage is null where the mean size is within the margin. Agreement between methods doesn't show that they're right.", "quantities": [{"quantity": "the largest rise on the whole way from the reactants to the products, any desorption included, in eV", "methods_and_checks": [{"for": ["0, (*Si)₃SiF, bond to *Si (a back bond)"], "about": "Plane-wave PAW DFT on slabs in the DFT code, with no zero-point terms. A learned potential proposed the structures, r²SCAN+rVV10 converged them, and any other method is a single point on those. For five abstractions of H from silanes and germane by H or Br atoms in the gas, whose measured activation energies are 0.03 to 0.22 eV, r²SCAN+rVV10 and HSE06-D3(BJ) gave no barrier, and CCSD(T) on r²SCAN+rVV10's paths was 67% too low, so all missed our mark. The highest step of one atom's removal didn't predict the measured activation energies of eight whole etches of Si and SiO₂, and missed our mark. Three of those, all by halogens or their atoms, had a stage for which no path to a stable product was found, and the other five were off by 0.8 eV on average (about 80%). RPBE has no dispersion term, so can put a state that dispersion binds, as it does a large adsorbed molecule, far too high. The methods' agreement is therefore also counted without it."}, {"for": ["1, (*Si)₂SiF₂, bond to *Si (a back bond)", "2, (*Si)SiF₃, bond to *Si (a back bond)"], "about": "Plane-wave PAW DFT on slabs in the DFT code, with no zero-point terms. A learned potential proposed the structures, r²SCAN+rVV10 converged them, and any other method is a single point on those. For five abstractions of H from silanes and germane by H or Br atoms in the gas, whose measured activation energies are 0.03 to 0.22 eV, r²SCAN+rVV10 and HSE06-D3(BJ) gave no barrier, and CCSD(T) on r²SCAN+rVV10's paths was 67% too low, so all missed our mark. The highest step of one atom's removal didn't predict the measured activation energies of eight whole etches of Si and SiO₂, and missed our mark. Three of those, all by halogens or their atoms, had a stage for which no path to a stable product was found, and the other five were off by 0.8 eV on average (about 80%). RPBE has no dispersion term, so can put a state that dispersion binds, as it does a large adsorbed molecule, far too high. The methods' agreement is therefore also counted without it. A value “on a cluster” is a hybrid's on the slab, corrected to the named method on a cluster that is cut from it, and so isn't independent of that hybrid's."}], "members": [{"member": "0, (*Si)₃SiF, bond to *Si (a back bond)", "note": "No path was found. A search for the etchant's first reaction there has a record of its own."}, {"member": "1, (*Si)₂SiF₂, bond to *Si (a back bond)", "note": "No saddle was found. Its own record lists a doubt. In the surface before the step F74 lies 1.7 Å under Si46, where it may not get directly from the gas. Its path was found by leading the etchant in along one line, and a free one may react elsewhere first.", "r²SCAN+rVV10": 0.0}, {"member": "2, (*Si)SiF₃, bond to *Si (a back bond)", "note": "No saddle was found. Its own record lists a doubt. In the surface before the step F74 lies 2.4 Å under Si46, where it may not get directly from the gas. Earlier steps left its group in a pit, and the value includes the relief of any strain there.", "r²SCAN+rVV10": 0.42, "HSE06-D3(BJ)": 0.34, "rev-vdW-DF2": 0.29, "RPBE": 0.0}]}, {"quantity": "the reaction energy, in eV", "methods_and_checks": [{"for": ["0, (*Si)₃SiF, bond to *Si (a back bond)"], "about": "Plane-wave PAW DFT on slabs in the DFT code, with no zero-point terms. A learned potential proposed the structures, r²SCAN+rVV10 converged them, and any other method is a single point on those. For five abstractions of H from silanes and germane by H or Br atoms in the gas, whose measured activation energies are 0.03 to 0.22 eV, r²SCAN+rVV10 and HSE06-D3(BJ) gave no barrier, and CCSD(T) on r²SCAN+rVV10's paths was 67% too low, so all missed our mark. The highest step of one atom's removal didn't predict the measured activation energies of eight whole etches of Si and SiO₂, and missed our mark. Three of those, all by halogens or their atoms, had a stage for which no path to a stable product was found, and the other five were off by 0.8 eV on average (about 80%). RPBE has no dispersion term, so can put a state that dispersion binds, as it does a large adsorbed molecule, far too high. The methods' agreement is therefore also counted without it."}, {"for": ["1, (*Si)₂SiF₂, bond to *Si (a back bond)", "2, (*Si)SiF₃, bond to *Si (a back bond)"], "about": "Plane-wave PAW DFT on slabs in the DFT code, with no zero-point terms. A learned potential proposed the structures, r²SCAN+rVV10 converged them, and any other method is a single point on those. For five abstractions of H from silanes and germane by H or Br atoms in the gas, whose measured activation energies are 0.03 to 0.22 eV, r²SCAN+rVV10 and HSE06-D3(BJ) gave no barrier, and CCSD(T) on r²SCAN+rVV10's paths was 67% too low, so all missed our mark. The highest step of one atom's removal didn't predict the measured activation energies of eight whole etches of Si and SiO₂, and missed our mark. Three of those, all by halogens or their atoms, had a stage for which no path to a stable product was found, and the other five were off by 0.8 eV on average (about 80%). RPBE has no dispersion term, so can put a state that dispersion binds, as it does a large adsorbed molecule, far too high. The methods' agreement is therefore also counted without it. A value “on a cluster” is a hybrid's on the slab, corrected to the named method on a cluster that is cut from it, and so isn't independent of that hybrid's."}], "members": [{"member": "0, (*Si)₃SiF, bond to *Si (a back bond)", "note": "Its own record lists a doubt. A search for the etchant's first reaction there has a record of its own.", "r²SCAN+rVV10": -3.55, "HSE06-D3(BJ)": -3.24, "rev-vdW-DF2": -3.71, "RPBE": -3.11}, {"member": "1, (*Si)₂SiF₂, bond to *Si (a back bond)", "note": "Its own record lists a doubt. In the surface before the step F74 lies 1.7 Å under Si46, where it may not get directly from the gas.", "r²SCAN+rVV10": -4.35, "CCSD(T) on a cluster": -4.21, "HSE06-D3(BJ)": -4.09, "rev-vdW-DF2": -4.36, "RPBE": -3.97, "ωB97M-V on a cluster": -4.19}, {"member": "2, (*Si)SiF₃, bond to *Si (a back bond)", "note": "Its own record lists a doubt. In the surface before the step F74 lies 2.4 Å under Si46, where it may not get directly from the gas. Earlier steps left its group in a pit, and the value includes the relief of any strain there.", "r²SCAN+rVV10": -4.75, "CCSD(T) on a cluster": -4.95, "HSE06-D3(BJ)": -4.7, "rev-vdW-DF2": -4.94, "RPBE": -5.47, "ωB97M-V on a cluster": -4.81}], "agreement": {"margin": 0.03, "all methods but RPBE and CCSD(T) on a cluster and ωB97M-V on a cluster": {"on_each_member's_sign": {"agree": 3, "disagree": 0}, "on_each_pair's_order": {"agree": 3, "disagree": 0}}, "all methods": {"on_each_member's_sign": {"agree": 3, "disagree": 0}, "on_each_pair's_order": {"agree": 3, "disagree": 0}}, "HSE06-D3(BJ) against r²SCAN+rVV10": {"on_each_member's_sign": {"agree": 3, "disagree": 0}, "on_each_pair's_order": {"agree": 3, "disagree": 0}, "mean_difference": 0.207, "mean_absolute_difference_as_percent_of_the_mean_size": 4.9, "mean_absolute_difference_in_changes_between_members_as_percent_of_their_mean_size": 21.7}, "rev-vdW-DF2 against r²SCAN+rVV10": {"on_each_member's_sign": {"agree": 3, "disagree": 0}, "on_each_pair's_order": {"agree": 3, "disagree": 0}, "mean_difference": -0.12, "mean_absolute_difference_as_percent_of_the_mean_size": 2.8, "mean_absolute_difference_in_changes_between_members_as_percent_of_their_mean_size": 15.0}, "RPBE against r²SCAN+rVV10": {"on_each_member's_sign": {"agree": 3, "disagree": 0}, "on_each_pair's_order": {"agree": 3, "disagree": 0}, "mean_difference": 0.0333, "mean_absolute_difference_as_percent_of_the_mean_size": 12.2, "mean_absolute_difference_in_changes_between_members_as_percent_of_their_mean_size": 96.7}, "CCSD(T) on a cluster against r²SCAN+rVV10": {"on_each_member's_sign": {"agree": 2, "disagree": 0}, "on_each_pair's_order": {"agree": 1, "disagree": 0}, "mean_difference": -0.03, "mean_absolute_difference_as_percent_of_the_mean_size": 3.7, "mean_absolute_difference_in_changes_between_members_as_percent_of_their_mean_size": 85.0}, "ωB97M-V on a cluster against r²SCAN+rVV10": {"on_each_member's_sign": {"agree": 2, "disagree": 0}, "on_each_pair's_order": {"agree": 1, "disagree": 0}, "mean_difference": 0.05, "mean_absolute_difference_as_percent_of_the_mean_size": 2.4, "mean_absolute_difference_in_changes_between_members_as_percent_of_their_mean_size": 55.0}}}]}